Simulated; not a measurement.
{"material": "amorphous Zr₃₅Si₃₃Ti₃₂ oxide", "family": "amorphous high-κ oxides", "design": {"base": "Ti", "second": "Zr", "second_percent": 35, "third": "Si", "third_percent": 33, "fourth": null, "fourth_percent": 0, "nitrogen": 0}, "nominal_atomic_percent": {"O": 66.67, "Si": 11.0, "Ti": 10.67, "Zr": 11.67}, "method": "One cell of this glass, which learned potentials quenched from the melt and DFT then relaxed. One cell's values scatter about the glass's. Springs kept the hot anions from pairing. So fast a quench leaves more disorder than a real glass has, and the composition may really crystallise or unmix. VASP then calculated the cells in r²SCAN+rVV10 at one k-point, without spin. A cell counts as relaxed if no force is over 0.15 eV/Å. A learned potential proposes how the ions follow a strain or a field, and directions in which it slides are pinned. That can leave one cell's modulus a fifth too high. The moduli are Voigt's averages, an upper bound. Neighbours are counted within 1.32 times the cation's usual distance to its three nearest anions, and their means are over the cations. The mean bond length averages each kind of bond's median. The formation energy is from the elements' crystals and molecules, whose runs had their own cutoff and k-meshes, with no correction. The electrons' responses are plain r²SCAN's. The spectrum is of independent electrons on a finer mesh, with the empty bands raised by HSE06's shift. Tauc's line is fitted where α is 30,000 to 200,000 per cm, and no gap is given where it ends well below the cells' lowest transitions. The index is at 633 nm, from ε∞ in a finite field, with that spectrum's dispersion.", "check_against_measurements": {"summary": "Against measurements on dense films and bulk glasses of oxides and oxynitrides, this method's mean error, and its root-mean-square error in a change, were: density 1% low and 5% (45 cases); Young's modulus 18% low and 21% (29 cases); index 1% high and 3% (34 cases); dielectric constant κ 3% low and 37% (76 cases); Tauc gap 13% low and 23% (31 cases, and 1 with no value). Over amorphous materials of all sorts, they were 1% high and 2% for 50 bond lengths, and 1% high and 13% for 53 coordination numbers. No formation energy or thermal conductivity was compared.", "properties": {"density": {"bar": "met", "least_change_taken_as_resolved": "12%"}, "Young's modulus": {"bar": "missed, with an error in a change of 21% (23% among films), against a bar of 11% and 64% for predicting no change", "least_change_taken_as_resolved": "26%"}, "refractive index": {"bar": "missed, with an error in a change of 4.1% among films, against a bar of 3.5% and 19% for predicting no change", "least_change_taken_as_resolved": "7%"}, "dielectric constant κ": {"bar": "missed, with an error in a change of 37% (45% among films), against a bar of 15% and 90% for predicting no change", "least_change_taken_as_resolved": "57%"}, "Tauc gap": {"bar": "missed, with an error in a change of 23%, against a bar of 9% and 39% for predicting no change", "least_change_taken_as_resolved": "26%"}, "mean bond length": {"bar": "missed, with an error in a change of 2.7% among films, against a bar of 2% and 22% for predicting no change", "least_change_taken_as_resolved": "4%"}, "mean coordination number": {"bar": "missed, with an error in a change of 13% (15% among films), against a bar of 10% and 69% for predicting no change", "least_change_taken_as_resolved": "17%"}}}, "known_limit": "In the comparison with measurements, five of nine films with much La or Zr had a calculated κ of 1.6 to 1.8 times the measured one, though two of LaLuO₃ had a third too little. So a rise in κ that comes from adding either may not be real.", "atoms_in_the_cell": {"O": 68, "Si": 11, "Ti": 11, "Zr": 12}, "density_g_per_cm3": 3.606, "youngs_modulus_gpa": 73.271, "mean_coordination": 5.029, "mean_bond_length_angstrom": 1.916, "formation_energy_ev_per_atom": -3.269, "bulk_modulus_gpa": 37.373, "shear_modulus_gpa": 31.226, "failures": [], "structure_from_the_learned_potential": {"cubic_cell_side_angstrom": 11.102, "positions_angstrom": {"O": [[2.021, 0.081, 1.537], [2.11, 2.128, 5.531], [5.911, 6.17, 9.953], [9.619, 11.012, 10.07], [3.179, 2.052, 3.037], [0.752, 8.844, 2.355], [8.175, 6.248, 9.003], [2.144, 3.498, 0.265], [1.833, 4.134, 8.638], [2.695, 5.826, 6.909], [5.837, 7.628, 7.377], [6.652, 10.017, 8.752], [5.224, 1.486, 4.94], [6.329, 10.646, 6.407], [5.339, 3.619, 3.644], [8.989, 5.615, 3.786], [9.022, 0.34, 7.23], [3.802, 11.09, 6.747], [2.169, 6.987, 4.648], [10.37, 7.639, 4.869], [1.816, 6.454, 0.319], [8.435, 9.23, 5.639], [2.583, 7.419, 8.999], [6.261, 10.836, 3.306], [3.239, 8.878, 0.095], [0.474, 6.006, 8.361], [5.945, 1.625, 8.066], [9.217, 1.882, 0.8], [10.739, 4.375, 10.303], [7.095, 5.107, 1.964], [4.275, 3.23, 6.476], [0.283, 6.218, 2.32], [10.527, 11.073, 1.68], [9.714, 2.495, 9.222], [7.254, 6.838, 5.301], [0.639, 0.262, 6.434], [8.172, 8.877, 3.033], [0.898, 0.749, 3.734], [0.139, 4.944, 4.984], [6.358, 2.181, 1.767], [7.427, 2.994, 5.59], [4.297, 5.83, 1.317], [10.266, 7.298, 10.927], [0.737, 9.416, 11.097], [9.717, 4.36, 7.192], [7.883, 10.598, 1.113], [7.335, 1.241, 10.412], [5.568, 8.503, 10.672], [8.614, 3.21, 3.245], [10.448, 2.223, 4.93], [4.922, 0.013, 0.353], [0.515, 2.336, 7.714], [7.531, 4.057, 10.376], [3.449, 1.95, 9.089], [3.203, 10.621, 3.827], [4.736, 6.127, 5.397], [6.465, 4.401, 7.975], [8.611, 8.583, 8.274], [4.02, 10.141, 9.182], [3.553, 5.338, 9.481], [1.444, 0.139, 8.87], [8.497, 0.588, 3.446], [2.95, 4.558, 4.475], [0.206, 8.835, 8.509], [9.507, 4.578, 1.222], [4.878, 3.226, 11.022], [5.238, 8.579, 4.976], [0.349, 3.114, 2.279]], "Si": [[0.695, 1.351, 5.27], [7.74, 10.395, 2.726], [6.998, 5.136, 9.301], [8.611, 0.491, 0.052], [8.547, 4.718, 2.518], [5.778, 7.291, 5.772], [4.523, 9.759, 10.698], [0.733, 10.187, 1.44], [2.428, 0.637, 3.001], [3.136, 5.904, 5.379], [2.199, 5.833, 8.434]], "Ti": [[0.552, 7.574, 0.973], [6.015, 3.013, 6.888], [8.592, 7.856, 4.526], [5.326, 11.047, 7.925], [3.194, 3.516, 9.964], [7.977, 10.041, 7.171], [10.998, 3.917, 8.429], [3.762, 2.966, 4.615], [5.804, 1.608, 0.164], [0.464, 6.499, 4.19], [9.159, 3.383, 10.733]], "Zr": [[6.79, 7.942, 9.036], [0.63, 4.59, 1.026], [10.562, 0.662, 8.412], [1.893, 9.33, 9.415], [4.863, 10.488, 4.863], [2.441, 1.363, 7.492], [10.141, 7.327, 8.955], [3.955, 6.862, 10.795], [10.221, 1.666, 2.741], [5.366, 4.252, 1.756], [6.792, 1.947, 3.832], [9.47, 4.053, 5.269]]}}, "structure_relaxed_by_dft": {"cubic_cell_side_angstrom": 11.16, "positions_angstrom": {"O": [[2.057, 0.086, 1.544], [2.155, 2.136, 5.592], [5.948, 6.197, 9.992], [9.656, 11.099, 10.129], [3.225, 2.066, 3.052], [0.761, 8.923, 2.343], [8.226, 6.275, 9.063], [2.167, 3.563, 0.287], [1.803, 4.178, 8.757], [2.666, 5.782, 6.945], [5.907, 7.674, 7.414], [6.682, 10.063, 8.796], [5.26, 1.492, 4.956], [6.387, 10.726, 6.45], [5.39, 3.629, 3.659], [9.013, 5.621, 3.798], [9.059, 0.327, 7.285], [3.852, 11.142, 6.779], [2.149, 6.989, 4.692], [10.391, 7.643, 4.888], [1.825, 6.516, 0.31], [8.455, 9.238, 5.695], [2.601, 7.431, 9.032], [6.324, 10.907, 3.349], [3.234, 8.916, 0.056], [0.456, 6.031, 8.417], [5.952, 1.65, 8.116], [9.23, 1.91, 0.803], [10.784, 4.405, 10.365], [7.113, 5.098, 1.957], [4.411, 3.325, 6.448], [0.306, 6.254, 2.334], [10.62, 0.019, 1.66], [9.756, 2.523, 9.284], [7.269, 6.854, 5.304], [0.621, 0.314, 6.457], [8.238, 8.944, 3.07], [0.933, 0.801, 3.742], [0.137, 4.945, 4.986], [6.372, 2.173, 1.782], [7.493, 2.985, 5.61], [4.309, 5.815, 1.273], [10.342, 7.332, 11.0], [0.747, 9.487, 11.138], [9.778, 4.374, 7.211], [7.948, 10.672, 1.143], [7.332, 1.217, 10.478], [5.565, 8.537, 10.701], [8.65, 3.218, 3.244], [10.523, 2.26, 4.936], [4.941, 11.139, 0.368], [0.539, 2.353, 7.806], [7.572, 4.072, 10.432], [3.397, 2.003, 9.101], [3.233, 10.694, 3.847], [4.722, 6.206, 5.463], [6.552, 4.425, 8.016], [8.654, 8.643, 8.369], [4.034, 10.22, 9.222], [3.581, 5.347, 9.513], [1.414, 0.097, 8.889], [8.567, 0.603, 3.467], [2.99, 4.571, 4.501], [0.206, 8.831, 8.569], [9.545, 4.618, 1.225], [4.897, 3.207, 11.078], [5.297, 8.656, 5.026], [0.325, 3.149, 2.262]], "Si": [[0.718, 1.395, 5.28], [7.801, 10.464, 2.762], [7.046, 5.164, 9.357], [8.639, 0.51, 0.057], [8.57, 4.728, 2.521], [5.806, 7.342, 5.806], [4.526, 9.803, 10.736], [0.753, 10.265, 1.42], [2.46, 0.653, 3.01], [3.133, 5.914, 5.424], [2.193, 5.847, 8.483]], "Ti": [[0.563, 7.627, 0.991], [6.103, 3.036, 6.927], [8.618, 7.883, 4.551], [5.381, 11.115, 7.964], [3.212, 3.539, 10.031], [8.018, 10.073, 7.221], [11.049, 3.938, 8.483], [3.827, 2.987, 4.638], [5.809, 1.585, 0.188], [0.447, 6.509, 4.215], [9.209, 3.416, 10.805]], "Zr": [[6.826, 7.978, 9.1], [0.624, 4.633, 1.022], [10.587, 0.703, 8.469], [1.891, 9.353, 9.451], [4.895, 10.562, 4.895], [2.43, 1.287, 7.532], [10.176, 7.346, 9.022], [3.963, 6.883, 10.827], [10.279, 1.688, 2.743], [5.377, 4.248, 1.752], [6.842, 1.95, 3.849], [9.508, 4.071, 5.288]]}}, "run_times": ["melt and quench on the learned potential PET-MAD-S 1.6 (with VASP's single points, to correct its pressure), 6 runs (96 to 102 atoms): 5,176 to 7,459 s each on 4 vCPUs (AMD EPYC, Intel Xeon).", "r²SCAN+rVV10 relaxation in VASP, 6 runs (96 to 102 atoms): 293 to 1,981 s each on 16 vCPUs (AMD EPYC, Intel Xeon).", "r²SCAN response to a field in VASP, 4 runs (96 to 102 atoms): 1,771 to 2,439 s each on 16 vCPUs (AMD EPYC, Intel Xeon).", "r²SCAN+rVV10 force constants in VASP, 4 runs (96 to 102 atoms): 723 to 1,022 s each on 16 vCPUs (AMD EPYC, Intel Xeon).", "r²SCAN+rVV10 elastic constants in VASP, 6 runs (96 to 102 atoms): 764 to 1,335 s each on 16 vCPUs (AMD EPYC).", "HSE06 levels in VASP, 4 runs (96 to 102 atoms): 257 to 330 s each on 16 vCPUs (AMD EPYC).", "r²SCAN optical spectrum in VASP, 4 runs (96 to 102 atoms): 712 to 1,220 s each on 16 vCPUs (AMD EPYC, Intel Xeon)."]}